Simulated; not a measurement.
{"formula": "Ba5YTe6", "space_group": "C2/m", "property": "relaxed structure and formation energy", "method": {"name": "r²SCAN+rVV10", "program": "dft"}, "notes": ["A learned potential took the relaxation's first steps, and DFT finished it. No distortion of lower symmetry was looked for, except any that an order of spins or orbitals brings, so the crystal may be unstable against one.", "The values with spin–orbit coupling rest on a further run, with no atom moved. All the others leave it out.", "The hull is built from a list of measured and predicted phases of these elements, in the same method. Most of those were relaxed by a learned potential and then loosely by DFT, which in a few left the potential's cell as it was.", "In our tests the cohesive energies of 22 transition metals missed by 0.4 eV per atom on average, and a compound carries its elements' errors in proportion.", "The states at the Fermi level are averaged over about 0.1 eV.", "A label such as Ba1 counts that element's sites, in the structure's order.", "The formation energy is relative to bcc Ba, hcp Y (ferromagnetic in r²SCAN+rVV10, unlike the real metal; the moments lower that metal by about 40 meV per Y atom) and trigonal Te.", "Our list of phases has no other structure of this formula, so none was compared."], "structure": {"cell": {"a": 8.393, "b": 14.511, "c": 8.362, "beta": 109.58}, "sites": [["Ba", "2a", 0, 0, 0], ["Ba", "4g", 0, 0.3269, 0], ["Ba", "4h", 0, 0.1649, 0.5], ["Y", "2d", 0, 0.5, 0.5], ["Te", "4i", 0.2719, 0, 0.739], ["Te", "8j", 0.2324, 0.3449, 0.7336]], "relaxed_in": "r²SCAN+rVV10", "before_relaxation": {"source": "a calculated one from the Alexandria database", "space_group": "C2/m", "cell": {"a": 8.466, "b": 14.643, "c": 8.449, "beta": 109.6}, "sites": [["Ba", "2a", 0, 0, 0], ["Ba", "4g", 0, 0.3274, 0], ["Ba", "4h", 0, 0.165, 0.5], ["Y", "2d", 0, 0.5, 0.5], ["Te", "4i", 0.2726, 0, 0.7378], ["Te", "8j", 0.2319, 0.3453, 0.7334]]}}, "values": {"formation_energy_eV_per_atom": -1.993, "energy_above_hull_meV_per_atom": 31, "cohesive_energy_eV_per_atom": 4.53, "band_gap_eV": 0.0, "states_at_fermi_level_per_eV_per_atom": 0.26, "unenhanced_sommerfeld_coefficient_mJ_per_K2_per_mol_of_atoms": 0.6, "density_g_per_cm3": 5.33, "volume_Å3_per_atom": 39.98, "magnetic_order": "none", "formation_energy_with_spin_orbit_eV_per_atom": -1.986, "band_gap_with_spin_orbit_eV": 0.0, "states_at_fermi_level_with_spin_orbit_per_eV_per_atom": 0.26, "dimensions_of_bonding": 3, "is_polar": false, "nearest_neighbours_Å": {"Y–Te": 3.18, "Ba–Te": 3.42}, "neighbours": {"Ba1": "6 Te (4 at 3.42 and 2 at 3.65 Å) [BaTe₆ octahedron, angles 82 to 98°]", "Ba2": "6 Te (2 at 3.43, 2 at 3.46 and 2 at 3.59 Å) [BaTe₆ octahedron, angles 81 to 95°]", "Ba3": "6 Te (2 at 3.44 and 4 at 3.45 Å) [BaTe₆ octahedron, angles 81 to 94°]", "Y": "6 Te (4 at 3.18 and 2 at 3.20 Å) [YTe₆ octahedron]", "Te1": "1 Y at 3.20 Å and 5 Ba (2 at 3.45, 2 at 3.46 and 1 at 3.65 Å)", "Te2": "1 Y at 3.18 Å and 5 Ba at 3.42 to 3.59 Å"}, "lowest_mixture_of_other_formulas": [{"formula": "BaTe", "space_group": "Fm-3m", "share_of_atoms": 0.833, "formation_energy_eV_per_atom": -2.114, "structure_is_from": "the Materials Project"}, {"formula": "YTe", "space_group": "P6_3/mmc", "share_of_atoms": 0.167, "formation_energy_eV_per_atom": -1.578, "structure_is_by_analogy": true}], "energy_above_that_mixture_meV_per_atom": 31}, "notes_on_the_results": {"notes": ["Through their 6 Te, Ba1 and Ba2 each share edges with 10 Ba and 2 Y, and corners with 4 Ba (Ba–Te–Ba 171 to 172°) and 2 Y. Through its 6 Te, Ba3 shares edges with 9 Ba and 3 Y, and corners with 6 Ba (Ba–Te–Ba 171 to 172°). Through its 6 Te, Y shares edges with 12 Ba, and corners with 6 Ba.", "The YTe in the mixture lies 35 meV per atom below a measured form, which is in space group Fm-3m (COD 9008769).", "The relaxed crystal is itself among the listed phases, one from Alexandria.", "No lower state came from starting with parallel spins.", "Its Fermi level lies about 0.5 eV above a gap of about 1.7 eV, with 1 electron between them for every 12 atoms."], "on_the_method": {"known_error": "On compounds with a large volume per atom in our tests, it missed measured formation enthalpies by 0.06 eV per atom and volumes by 1.7% on average. Its competing phases and elements may have used any of our builds. Put on one zero, their energies agreed within 0.13 meV per atom in nine of ten, but about one magnetic run in fifty ended in another state."}}, "run_times": {"relaxation_and_ground_state": ["The learned potential PET-MAD, first guess at the structure, which DFT may not use (12 atoms): 11 s on 4 vCPUs (AMD EPYC).", "r²SCAN+rVV10 single point (12 atoms, 3×3×3 k-mesh, spin-polarised): 16 s on 4 vCPUs (AMD EPYC).", "r²SCAN+rVV10 single point, 3 runs (12 atoms, 80 k-points, light settings): from 8 s to 10 s (spin-polarised) on 16 vCPUs (AMD EPYC), summing to 27 s.", "r²SCAN+rVV10 relaxation, 2 runs (12 atoms): 18 s (100 k-points, 5 steps) and 21 s (192 k-points, 2 steps) on 16 vCPUs (AMD EPYC).", "r²SCAN+rVV10 single point with band energies (12 atoms, 96 k-points, bands at 150 k-points): 33 s on 16 vCPUs (AMD EPYC).", "r²SCAN+rVV10 single point with density of states (12 atoms, 36 k-points, 288-point k-mesh for the density of states): 15 s on 16 vCPUs (AMD EPYC).", "r²SCAN+rVV10+SOC single point with density of states (12 atoms, 36 k-points, 288-point k-mesh for the density of states): 64 s on 16 vCPUs (AMD EPYC).", "Together these used 49 vCPU-minutes."]}}